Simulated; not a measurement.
{"formula": "BaCuP2O7", "space_group": "P-1", "property": "altermagnetism and spin splitting", "method": {"name": "r²SCAN+U (U = 3 eV on Cu)", "program": "dft", "known_error": "Its classing of a given order agreed with a second analysis for all 137 antiferromagnets in our tests, so it is as sure as the calculated order and structure."}, "notes": ["The remaining notes are on the crystal's structure and ground state.", "In our tests on ten oxides and oxychlorides of divalent Cu, the gap in r²SCAN with a U missed measured ones by 0.4 eV on average, and was from 1.0 too narrow to 0.4 too wide.", "r²SCAN+U can choose the wrong magnetic order, or give one to a crystal that really has none."], "caution": "The crystal's structure or ground state is in some doubt; see the notes after the results.", "structure": {"cell": {"a": 5.232, "b": 7.408, "c": 7.597, "alpha": 77.09, "beta": 91.39, "gamma": 84.3}, "sites": [["Ba", "2i", 0.3053, 0.2766, 0.0724], ["Cu", "2i", 0.3198, 0.1416, 0.598], ["P", "2i", 0.211, 0.6888, 0.5984], ["P", "2i", 0.1894, 0.7665, 0.217], ["O", "2i", -0.0712, 0.8815, 0.2111], ["O", "2i", -0.0633, 0.781, 0.6019], ["O", "2i", 0.2822, 0.5232, 0.7493], ["O", "2i", 0.2262, 0.6212, 0.4102], ["O", "2i", 0.2015, 0.6559, 0.0727], ["O", "2i", 0.4127, 0.8885, 0.205], ["O", "2i", 0.408, 0.8336, 0.5847]], "relaxed_in": "r²SCAN+U (U = 3 eV on Cu)", "starting_structure": "a calculated one from the Open Quantum Materials Database"}, "values": {"is_altermagnet": false, "largest_spin_moment_within_a_sphere_μB": 0.75}, "ground_state": {"method": "r²SCAN+U", "program": "dft", "energy_above_hull_meV_per_atom": 0, "magnetic_order": "antiferromagnetic"}, "notes_on_the_results": {"notes": ["In the calculated order, spins are parallel out to 3.30 Å, and opposed in all of the Cu–Cu pairs at 4.51 Å and in all at 5.23 Å. The real crystal's pattern can be another.", "It isn't an altermagnet, since a translation takes one spin's atoms to the other's, which makes the two spins' bands the same at every k-point. None of the orders that were searched is one.", "The remaining notes are on the crystal's structure and ground state.", "The crystal's relaxation moved far from the starting structure."]}}